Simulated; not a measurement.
{"material": "amorphous SiO₂/largely crystalline HfO₂ with an oxide layer of 50% Ba and 50% Mg, at 10.9×10¹⁴ cations/cm²", "family": "thinner and thicker dipole layers between amorphous silica and largely crystalline hafnia", "design": {"dopant": "Ba", "codopant": "Mg", "share": 50, "cations": 12}, "added_cations_1e14_per_cm2": {"Ba": 5.44, "Mg": 5.44}, "method": "Learned potentials made this structure. NEP89 quenched the two films, and PET-MAD relaxed them, and then, with every mass set to 25 u, melted the middle of the stack at 5000 K, held it at 3200 K for 4.5 ps, cooled it to 1400 K in 9 ps and then to 100 K, and relaxed it. r²SCAN at 500 eV (PAW, Γ point, dipole correction) then relaxed it for up to 12 steps, towards 0.12 eV/Å. Atoms tagged 0 stayed where the potentials put them, and those tagged 2 moved as one body. The undoped stacks' and crystalline oxides' values were calculated beforehand in the DFT code, with the same PAW files. A threshold shift is the vacuum step of a blank, which is the same stack with a layer of HfO₂, less this stack's. The blank's layer has as many cations as this one. What HSE06 adds to the blank is taken from a blank with eight. No cell was tested for whether bonds still join the silica to the hafnia.", "check_against_measurements": "At this dose the method failed its check. With La, Al and Y, mean shifts from the blank were 0.37 V off, where predicting no shift gives 0.29, though the three came out in the measured order. From the stack with no layer, which wasn't the check's zero, they were 0.20 V off. The measured values were interpolated or scaled from other doses, and the other elements and quantities are unchecked at this one. No measured shift was compared for Ba. Measured with Mg alone, in other stacks: −0.2 V (Ritzenthaler et al., ICICDT 2015) and −0.5 V (Sato et al., VLSI Symposium 2008), both at unknown doses.", "limits": "There is no silicon channel, gate metal or fixed charge, and the layer was put at the interface by hand. The potentials have no explicit long-range electrostatics. PET-MAD's energies favour large dipoles more than r²SCAN's do, so it probably exaggerates differences between layers. The slab's free faces can set its gap. The melt's height is fixed by an assumed volume for each oxide, which the added thickness mostly repeats.", "note": "This is one small glass. Its step scatters from glass to glass by 0.6 to 1.2 V, depending on the layer, so only the mean of many is a prediction. A state's shares are as the DFT code divides it among the atoms, and another division would give other shares.", "zero_of_the_shifts": "The blank only adds HfO₂ to HfO₂, which should shift nothing, yet its vacuum step lies 0.41 ± 0.05 V from that of the stack with no layer, for an unknown cause. So the zero of these shifts is unsure by about that much, and those from the blank were mostly more negative than the measured ones.", "threshold_shift_of_all_cells_V": {"mean": -1.386, "standard_error": 0.094, "cells": 127, "mean_from_the_stack_with_no_layer": -0.976}, "r2SCAN": {"vacuum_step_hafnia_less_silica_eV": -0.403, "slab_gap_eV": 3.848, "highest_filled_state_shares": {"O": 0.92, "Si": 0.0, "Hf": 0.03, "Mg": 0.02, "Ba": 0.02}, "lowest_empty_state_shares": {"O": 0.57, "Si": 0.04, "Hf": 0.07, "Mg": 0.15, "Ba": 0.18}, "threshold_shift_V": -1.391, "largest_force_left_eV_per_angstrom": 0.107, "dopants": {"Ba": {"effective_coordination_number": 5.22, "oxygen_bond_angstrom": 2.706, "share_of_its_oxygens_on_Si": 0.6, "share_of_its_oxygens_on_Hf": 0.4}, "Mg": {"effective_coordination_number": 3.86, "oxygen_bond_angstrom": 1.974, "share_of_its_oxygens_on_Si": 0.56, "share_of_its_oxygens_on_Hf": 0.39}}, "Si_O_Si_bridges": 40, "oxygens_on_one_Si": 16, "O_O_bonds": 0}, "structure_from_the_learned_potentials": {"cell_angstrom": [10.5, 10.5, 31.0], "elements": "O O O O O O O O O O Si O O Si O Si O Si Si Si O O Si O Si Si O O O O O O O O O Si Si Si Si O O O O Si Si Si Si O O O O O O Si O Si Si Si O Si Si O O O Si O O O O O O O O O Hf O O Hf O O O O Hf Hf O Hf Hf O O O O O O O Hf Hf Hf O O O Hf O O O O Hf O O O O O Hf Hf O O O O Hf O O O Hf Hf O O Hf Hf O O O Hf O Hf O O Hf Hf O Hf O Hf O O O O Mg O O Mg O Mg Ba O Mg Mg O Ba Ba Ba O O Ba Ba O Mg O O O", "tags": "111111010110011001101100110001111110100000001100101011010100010101000000212212122222111121121111122112211112221212222211212122112222211111212211111111111111111111111111", "positions_angstrom": [[2.13, 4.613, 12.311], [2.632, 8.21, 12.698], [9.598, 10.068, 11.221], [1.486, 0.454, 10.276], [10.285, 4.387, 10.992], [10.337, 4.148, 13.632], [4.453, 9.65, 7.169], [9.001, 1.419, 13.033], [8.537, 1.467, 6.721], [9.013, 6.603, 11.472], [3.538, 4.232, 11.512], [7.376, 3.233, 5.408], [0.946, 4.693, 7.41], [5.587, 2.99, 13.512], [5.78, 10.429, 10.87], [6.876, 3.673, 9.331], [5.668, 2.308, 6.933], [5.971, 10.468, 12.467], [1.86, 2.016, 10.577], [7.638, 4.477, 6.449], [7.617, 4.625, 10.423], [6.943, 2.123, 9.854], [7.037, 1.801, 6.193], [3.736, 7.984, 9.228], [1.441, 7.233, 16.817], [10.474, 10.307, 9.913], [4.227, 7.091, 6.822], [0.634, 2.072, 7.001], [2.06, 8.692, 7.303], [9.863, 9.434, 13.7], [4.854, 4.086, 12.489], [3.813, 5.451, 10.453], [7.419, 9.818, 12.851], [1.002, 2.295, 11.95], [0.03, 1.649, 15.556], [10.15, 5.696, 7.433], [9.314, 1.268, 16.6], [1.544, 3.213, 7.739], [5.978, 0.838, 9.58], [6.539, 0.26, 5.816], [0.088, 8.867, 9.135], [5.784, 6.479, 8.798], [7.687, 3.846, 7.947], [4.573, 2.698, 8.059], [4.206, 8.028, 12.79], [4.618, 6.82, 9.964], [0.469, 8.68, 7.553], [9.09, 5.178, 6.308], [5.057, 7.484, 11.397], [5.279, 3.87, 8.973], [4.823, 9.542, 13.124], [10.352, 9.984, 6.777], [3.314, 2.68, 10.999], [8.983, 10.393, 12.706], [9.738, 0.863, 8.908], [0.608, 3.852, 12.283], [5.798, 6.813, 7.191], [9.118, 5.402, 10.452], [4.536, 1.378, 9.015], [9.944, 0.983, 7.307], [3.575, 8.362, 7.639], [4.736, 7.014, 13.93], [6.461, 5.6, 6.362], [7.046, 3.569, 13.987], [6.073, 9.755, 7.032], [4.75, 2.954, 14.893], [9.519, 5.755, 8.927], [6.605, 8.215, 6.88], [3.15, 3.108, 7.398], [6.627, 10.364, 8.448], [1.504, 2.949, 9.327], [10.481, 7.232, 7.036], [4.64, 1.436, 23.775], [1.381, 7.871, 19.773], [1.138, 8.158, 25.164], [1.135, 9.412, 23.581], [1.799, 8.592, 15.986], [6.386, 5.573, 24.064], [6.341, 0.039, 21.99], [1.14, 6.686, 23.777], [6.386, 4.198, 25.534], [8.134, 9.414, 23.582], [9.887, 5.575, 24.064], [4.639, 2.906, 25.166], [0.028, 7.46, 17.662], [1.018, 3.995, 21.44], [9.868, 1.272, 20.147], [9.817, 5.278, 21.753], [8.137, 6.689, 23.774], [10.009, 7.992, 21.357], [4.524, 5.136, 19.811], [1.141, 4.16, 23.584], [6.049, 4.072, 17.375], [6.422, 8.05, 21.662], [1.216, 9.193, 21.406], [2.919, 6.565, 20.185], [2.871, 1.519, 20.175], [2.889, 1.758, 25.592], [2.887, 4.199, 25.543], [3.138, 2.206, 18.246], [8.131, 3.919, 21.453], [9.883, 1.76, 25.592], [2.889, 7.01, 25.592], [6.252, 5.386, 21.963], [6.467, 2.77, 21.869], [6.345, 6.557, 20.276], [2.959, 8.03, 21.673], [6.387, 9.45, 25.54], [8.138, 1.441, 23.766], [4.638, 6.688, 23.773], [2.954, 0.09, 21.9], [9.885, 0.324, 24.065], [4.662, 3.943, 21.534], [6.386, 7.007, 25.591], [9.887, 7.009, 25.59], [4.644, 9.413, 23.579], [4.635, 4.161, 23.583], [2.887, 0.324, 24.064], [2.906, 5.37, 21.898], [9.803, 2.735, 21.628], [1.136, 1.436, 23.781], [4.653, 9.184, 21.46], [4.639, 8.158, 25.164], [9.965, 0.001, 21.856], [2.888, 9.451, 25.533], [8.137, 2.908, 25.16], [6.458, 1.268, 20.458], [9.468, 5.135, 18.132], [8.137, 4.166, 23.578], [6.392, 1.757, 25.589], [8.137, 8.158, 25.165], [9.886, 4.201, 25.536], [6.39, 0.321, 24.064], [2.872, 2.886, 21.646], [1.318, 0.064, 19.878], [10.092, 6.676, 19.581], [8.262, 9.004, 21.41], [8.054, 2.475, 19.775], [1.137, 2.909, 25.169], [8.105, 10.456, 20.04], [2.888, 5.571, 24.069], [9.882, 9.451, 25.537], [4.655, 7.746, 19.785], [8.118, 7.499, 19.804], [1.219, 5.306, 19.856], [7.895, 3.913, 18.244], [5.741, 1.502, 12.904], [8.678, 7.018, 15.053], [9.576, 6.14, 16.476], [2.751, 6.795, 17.733], [9.114, 2.771, 14.335], [7.131, 6.2, 13.114], [4.718, 0.029, 19.902], [4.615, 3.541, 18.488], [8.813, 8.903, 15.278], [1.086, 5.958, 15.842], [3.146, 9.459, 18.051], [3.91, 5.436, 15.567], [1.658, 0.054, 14.09], [8.346, 2.643, 16.393], [9.938, 1.369, 18.098], [1.007, 3.444, 17.488], [0.446, 6.986, 13.232], [1.052, 2.578, 19.943], [6.502, 3.023, 15.893], [7.484, 4.952, 19.859], [8.502, 10.443, 16.278], [4.858, 2.506, 20.071]]}, "structure_after_r2SCAN": {"cell_angstrom": [10.5, 10.5, 31.0], "elements": "O O O O O O O O O O Si O O Si O Si O Si Si Si O O Si O Si Si O O O O O O O O O Si Si Si Si O O O O Si Si Si Si O O O O O O Si O Si Si Si O Si Si O O O Si O O O O O O O O O Hf O O Hf O O O O Hf Hf O Hf Hf O O O O O O O Hf Hf Hf O O O Hf O O O O Hf O O O O O Hf Hf O O O O Hf O O O Hf Hf O O Hf Hf O O O Hf O Hf O O Hf Hf O Hf O Hf O O O O Mg O O Mg O Mg Ba O Mg Mg O Ba Ba Ba O O Ba Ba O Mg O O O", "tags": "111111010110011001101100110001111110100000001100101011010100010101000000212212122222111121121111122112211112221212222211212122112222211111212211111111111111111111111111", "positions_angstrom": [[2.126, 4.66, 12.286], [2.633, 8.246, 12.644], [9.585, 10.075, 11.222], [1.466, 0.474, 10.3], [10.272, 4.414, 10.984], [10.342, 4.238, 13.627], [4.453, 9.65, 7.169], [8.94, 1.55, 12.908], [8.537, 1.467, 6.721], [8.986, 6.63, 11.457], [3.522, 4.265, 11.484], [7.376, 3.233, 5.408], [0.946, 4.693, 7.41], [5.565, 3.056, 13.47], [5.789, 10.438, 10.872], [6.876, 3.673, 9.331], [5.668, 2.308, 6.933], [5.962, 10.52, 12.468], [1.843, 2.039, 10.595], [7.638, 4.477, 6.449], [7.612, 4.631, 10.414], [6.946, 2.122, 9.842], [7.037, 1.801, 6.193], [3.736, 7.984, 9.228], [1.425, 7.537, 16.761], [10.467, 10.31, 9.918], [4.227, 7.091, 6.822], [0.634, 2.072, 7.001], [2.06, 8.692, 7.303], [9.863, 9.622, 13.726], [4.848, 4.142, 12.435], [3.786, 5.472, 10.414], [7.417, 9.903, 12.865], [0.99, 2.351, 11.96], [-0.067, 1.794, 15.472], [10.15, 5.696, 7.433], [9.244, 1.477, 16.566], [1.544, 3.213, 7.739], [5.978, 0.838, 9.58], [6.539, 0.26, 5.816], [0.088, 8.867, 9.135], [5.784, 6.479, 8.798], [7.687, 3.846, 7.947], [4.573, 2.698, 8.059], [4.201, 8.072, 12.768], [4.62, 6.829, 9.963], [0.469, 8.68, 7.553], [9.09, 5.178, 6.308], [5.06, 7.492, 11.394], [5.279, 3.87, 8.973], [4.827, 9.579, 13.118], [10.352, 9.984, 6.777], [3.302, 2.7, 11.001], [8.966, 10.504, 12.684], [9.738, 0.863, 8.908], [0.604, 3.919, 12.279], [5.798, 6.813, 7.191], [9.098, 5.419, 10.45], [4.536, 1.378, 9.015], [9.944, 0.983, 7.307], [3.575, 8.362, 7.639], [4.733, 7.08, 13.927], [6.461, 5.6, 6.362], [7.02, 3.652, 13.927], [6.073, 9.755, 7.032], [4.72, 3.033, 14.845], [9.519, 5.755, 8.927], [6.605, 8.215, 6.88], [3.15, 3.108, 7.398], [6.627, 10.364, 8.448], [1.504, 2.949, 9.327], [10.481, 7.232, 7.036], [4.639, 1.859, 23.65], [1.336, 8.205, 19.699], [1.137, 8.58, 25.04], [1.134, 9.834, 23.457], [1.773, 8.886, 15.915], [6.386, 5.995, 23.939], [6.325, 0.44, 21.87], [1.139, 7.108, 23.652], [6.385, 4.62, 25.41], [8.133, 9.836, 23.457], [9.886, 5.997, 23.94], [4.638, 3.328, 25.041], [0.007, 7.756, 17.585], [1.029, 4.36, 21.312], [9.849, 1.651, 20.072], [9.8, 5.71, 21.506], [8.136, 7.111, 23.65], [9.994, 8.392, 21.285], [4.509, 5.522, 19.691], [1.14, 4.582, 23.46], [5.991, 4.409, 17.212], [6.406, 8.447, 21.55], [1.221, 9.576, 21.29], [2.912, 6.94, 20.067], [2.866, 1.888, 20.061], [2.888, 2.18, 25.467], [2.886, 4.621, 25.418], [3.129, 2.588, 18.114], [8.111, 4.326, 21.32], [9.882, 2.182, 25.467], [2.888, 7.432, 25.468], [6.257, 5.792, 21.844], [6.469, 3.164, 21.757], [6.325, 6.959, 20.158], [2.964, 8.434, 21.546], [6.386, 9.872, 25.415], [8.137, 1.864, 23.641], [4.637, 7.11, 23.648], [2.965, 0.501, 21.78], [9.884, 0.746, 23.94], [4.662, 4.342, 21.422], [6.385, 7.429, 25.467], [9.886, 7.432, 25.466], [4.643, 9.835, 23.455], [4.634, 4.583, 23.459], [2.886, 0.746, 23.94], [2.911, 5.769, 21.784], [9.79, 3.15, 21.536], [1.136, 1.858, 23.657], [4.649, 9.585, 21.345], [4.638, 8.58, 25.039], [9.974, 0.4, 21.736], [2.887, 9.873, 25.409], [8.136, 3.33, 25.036], [6.452, 1.665, 20.35], [9.455, 5.403, 18.093], [8.137, 4.588, 23.454], [6.391, 2.179, 25.464], [8.136, 8.58, 25.041], [9.885, 4.623, 25.411], [6.389, 0.743, 23.939], [2.869, 3.284, 21.508], [1.371, 0.407, 19.748], [10.089, 6.999, 19.59], [8.247, 9.388, 21.307], [8.064, 2.853, 19.671], [1.136, 3.331, 25.044], [8.089, 10.832, 19.943], [2.887, 5.993, 23.944], [9.882, 9.873, 25.412], [4.649, 8.143, 19.655], [8.116, 7.86, 19.714], [1.259, 5.637, 19.726], [7.837, 4.259, 18.144], [5.702, 1.558, 12.876], [8.646, 7.234, 15.027], [9.574, 6.407, 16.459], [2.744, 7.127, 17.669], [9.038, 2.882, 14.254], [7.136, 6.312, 13.154], [4.714, 0.418, 19.77], [4.589, 3.935, 18.403], [8.808, 9.119, 15.313], [1.081, 6.238, 15.798], [3.261, 9.795, 17.904], [3.844, 5.582, 15.575], [1.628, 0.257, 14.104], [8.296, 2.859, 16.354], [9.922, 1.616, 18.027], [0.927, 3.721, 17.387], [0.415, 7.13, 13.212], [1.033, 2.919, 19.84], [6.46, 3.211, 15.846], [7.373, 5.304, 19.715], [8.383, 10.666, 16.283], [4.855, 2.891, 19.966]]}, "run_times": ["melt and quench of 2 cells with the learned potential PET-MAD, 64 runs (168 atoms): 2,081 to 5,093 s each on 4 vCPUs (AMD EPYC, Intel Xeon).", "r²SCAN relaxation, 127 runs (168 atoms): 87 to 958 s each on 16 vCPUs (AMD EPYC, Intel Xeon).", "HSE06 single point, 4 runs (168 atoms): 447 to 773 s each on 16 vCPUs (AMD EPYC, Intel Xeon)."]}